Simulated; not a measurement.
{"formula": "ZnGeO3", "space_group": "R-3", "property": "point defect", "of": {"defect": "interstitial Zn"}, "method": {"name": "HSE06 supercell at one k-point, with the atoms held where r²SCAN left them after a search in PBEsol, and corrected for its size", "program": "VASP 6.6.1, with our DFT code for the band gap and the permittivities, and pydefect 0.10.1 for the correction", "known_error": "This sort of defect wasn't checked systematically, but donors' levels deeper than 0.1 eV were 0.3 eV from measured ones on average, and anion vacancies' 0.5 eV."}, "notes": ["Charges from +2 to 0 were calculated, in a supercell of 80 atoms whose images lie 9.9 Å apart. There, at one mean-value k-point, away from Γ, VASP relaxed six defect structures with PBEsol, and then, with r²SCAN, the best at each charge that the defect held. A relaxation stops, often at its first step in the second functional, once it is predicted to gain under 4 meV more in the first or 8 meV in the second, and that gain is counted. One that runs out of steps may have up to 50 meV left. The size correction (after Kumagai and Oba) uses a static permittivity of 11.9 to 18.6 by axis.", "Only its likeliest places were calculated, so a lower one may have been missed. Only the nearest neighbours are listed, so longer bonds may be left out.", "The remaining notes are on the crystal's structure and ground state.", "The gap in r²SCAN is typically 20 to 30% too narrow, by our tests."], "caution": "Some of these results are doubtful; see the notes after them.", "values": {"host_band_gap_eV": 4.42, "stable_charges": [2, 1, 0], "further_charges_may_be_stable": true, "transition_levels": [{"charges": "+2/+1", "above_valence_band_eV": 4.35, "below_conduction_band_eV": 0.07, "kind": "shallow donor"}, {"charges": "+1/0", "above_valence_band_eV": 4.4, "below_conduction_band_eV": 0.02, "kind": "shallow donor"}]}, "structure": {"cell": {"a": 4.966, "c": 13.852}, "sites": [["Zn", "6c", 0, 0, 0.1326], ["Ge", "6c", 0, 0, 0.3437], ["O", "18f", 0.015, 0.3765, 0.9237]], "relaxed_in": "r²SCAN", "starting_structure": "a calculated one from the Materials Project"}, "ground_state": {"method": "r²SCAN", "program": "our DFT code", "energy_above_hull_meV_per_atom": 16, "magnetic_order": "none"}, "notes_on_the_results": {"notes": ["VASP then ran HSE06 on two of the defect's structures and on the perfect cell, with the atoms held. Those are the states that were stable in r²SCAN or might become so, and the hybrid hasn't tested any other charge. The valence-band top is the perfect cell's highest level, moved by r²SCAN's step from its k-point to the true top, and the gap of 4.4 eV is HSE06's by our DFT code.", "As the Fermi level rises through the gap, the defect's charge goes from +2 to +1, then 0. (+2/+1) is shallow: no deeper state of its electron was found, and a hydrogen-like model with a calculated band mass of 0.26 free-electron masses binds it by roughly 0.074 eV. (+1/0) is shallow: no deeper state of its electron was found, and a hydrogen-like model with a calculated band mass of 0.26 free-electron masses binds it by roughly 0.019 eV. No negative state was found to be stable in the gap.", "Counting from the valence-band top, the study from r²SCAN's energies, in the same gap, has (+2/+1) shallow, about 0.074 eV from the conduction-band bottom by a hydrogen-like model; (+1/0) shallow, about 0.019 eV from the conduction-band bottom by a hydrogen-like model.", "At a charge of +2, it has 6 O at 2.06 Å and 2 Ge at 2.49 Å.", "In HSE06 some of the charge is in a band at a charge of +1, so that state is left out.", "No run was made at a negative charge, since the search stops where PBEsol shows no level of the defect's own for more electrons, so such a state isn't ruled out.", "These further numbers aren't settled. A state at a charge of +1 isn't counted, since some of the charge is in a band. If it is counted, then by HSE06's own states, at +2 and +1, (+2/+1) lies 0.51 eV inside the conduction band. The energy of so spread an electron depends on the cell. At its one k-point, the perfect crystal's lowest empty level lies 1.14 eV above the conduction-band bottom, and the electron gains up to 0.17 eV by exchange with itself.", "A shallow level's depth isn't the hybrid's own, since the model takes its mass and permittivity from the study in r²SCAN. HSE06 often makes so wide a gap too narrow, by a few tenths of an eV or, in the widest, by over 2 eV, so levels may lie further from one edge or both than is given, and one just inside the true gap may be missed.", "The remaining notes are on the crystal's structure and ground state.", "Learned potentials relaxed some other structures of this formula and put them higher, and DFT didn't calculate them, so one may still be lower."]}, "run_times": {"this_property": ["Our DFT code, r²SCAN single point (10 atoms, 98 k-points): 5 s on 4 vCPUs (Intel Xeon 6975P-C).", "Our DFT code, HSE06 single point with band energies (10 atoms, 4×4×4 k-mesh, bands at 1 k-point): 23 s on 16 vCPUs (AMD EPYC).", "Our DFT code, r²SCAN single point with band energies (10 atoms, 6×6×6 k-mesh, bands at 4 k-points): 7 s on 4 vCPUs (Intel Xeon Platinum 8175M).", "Our DFT code, r²SCAN DFPT Γ-point phonons, permittivity and Born charges with their ground state (10 atoms, 98 k-points, further k-points of its own for the field's response): 24 s on 4 vCPUs (AMD EPYC).", "pydefect, finite-size charge corrections, 10 runs: 2 to 4 s each on 4 vCPUs (AMD EPYC), summing to 28 s.", "Its runs, timed or not, include those on the perfect crystal, and the semilocal search for the defect's structures."]}}